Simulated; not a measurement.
{"formula": "GaAs", "crystal": "GaAs", "space_group": "F-43m", "property": "how much a point defect lowers the lattice thermal conductivity", "of": {"defect": "a vacancy on As's site", "site": "4c (0.25, 0.25, 0.25)", "charge": 1, "unpaired_electrons": 0, "masses_amu": {"As": 74.9}, "1e20_per_cm3_as_percent_of_the_atoms": 0.23}, "series": ["Defects on As's site in GaAs, at a charge of +1, as scatterers of heat", "A vacancy on As's site in GaAs, at each charge, as a scatterer of heat", "A vacancy on As's site in different crystals, at a charge of +1, as a scatterer of heat"], "method": {"programs": "VASP 6.6.1 for the forces, phono3py 4.13 for three-phonon scattering and the Boltzmann equation, FourPhonon 1.3 for four-phonon scattering, and our own scripts for the sum over the three lowest branches, isotope scattering (by Tamura's formula), relaxations, force constants and T-matrix", "steps": ["The defect was relaxed in r²SCAN from only 3 starting structures, which ended within 0.01 eV of each other, and the lowest was kept, so a lower structure may have been missed. Its charge and spin were chosen to give a closed shell, and we haven't checked that this charge is the stable one at any Fermi level.", "It was relaxed in r²SCAN in supercells of 64 and 216 sites, and from r²SCAN's structure in HSE06 and in PBEsol in 64, each at that method's own lattice constants, in a uniform background charge. Since one k-point can distort a defect in the small supercell, r²SCAN relaxed it there with 4 symmetric ones, and the force that one alone then leaves was taken out of the other two methods' relaxations. Its distances and stretching constants are given for the large supercell in r²SCAN, and for the small one in the other two.", "In each of those, force constants were calculated for the first neighbours of the vacant site, and for any far-moved or spin-bearing atoms and their neighbours, by moves of ±0.02 Å, with symmetry used for equivalent atoms. HSE06 and PBEsol take the change from the small supercell to the large one from r²SCAN. Further out, to about 11 Å, the change in the force constants comes from the defect's strain and the pure crystal's third-order constants.", "Each phonon's rate of scattering is the T-matrix's, which holds to all orders for one defect in an endless crystal (after Mingo and others, 2010). It's averaged over the defect's orientations, multiplied by the concentration, and added to the phonon's other rates. A rate that is given for a frequency is a weighted mean over the phonons within about 12% of it, each scaled to it as the fourth power (or within about 20% and as the square, for the pure crystal's). So near a sharp resonance it can be far from the rate at that very frequency. Mass and bonds interfere, so their separate parts don't add up to the whole. A resonance here is a frequency at which one scattering channel's phase shift rises through an odd multiple of π/2, where that channel scatters as strongly as it can. It may be sharp or very broad, and is counted only if the shift goes on by at least 0.1π before it falls back. The shifts are found with the crystal's spectrum smoothed over about 0.2% of its highest frequency, so a resonance that needs a sharper feature of that spectrum, such as a flat band's edge, isn't counted. In 200 tests on coarser grids of frequencies and wavevectors, 96% gave the same result within 3%. In the others the lowest resonance moved by up to 60%, or was found on only one grid.", "The pure crystal was relaxed in each method, at 0 K and with no thermal expansion. HSE06's was relaxed in r²SCAN with the hybrid's change in the forces and stress added, as found in a supercell of 64 atoms.", "Its harmonic force constants come from moving each atom by ±0.02 Å, in r²SCAN in a supercell of 216 atoms. HSE06's and PBEsol's are those, plus the method's own difference from r²SCAN in 64 atoms. Each supercell has one k-point, away from Γ, and a cutoff of 420 eV. The host's Ga has its d shell in the PAW core. The dipoles' long-range part has VASP's Born charges in PBEsol, and the electronic permittivity in r²SCAN from our DFT code. It's multiplied by 1.01 in HSE06 and 0.88 in PBEsol, as fitted to their distant force constants.", "Its third- and fourth-order constants were fitted to the forces in small, randomly shaken supercells, in r²SCAN and in PBEsol. HSE06 has no fit of its own. It takes r²SCAN's, with the third order multiplied by 1.03, the ratio of the two methods' cubic forces in one shaken supercell.", "The conductivity is the lattice's alone, with three-phonon, four-phonon and natural isotope scattering, and is a mean over directions unless one is named. Relaxation times were summed over a mesh of 29,791 wavevectors, except in the three lowest branches, which our own script summed over 6,000 distinct ones that crowd towards Γ. There the three- and four-phonon rates are interpolated, with the three-phonon ones near Γ calculated on meshes two and four times as fine. For longer waves than were calculated, both are taken to fall as the square of the frequency. What the full solution of the Boltzmann equation adds to the relaxation times' result was taken from a mesh of 9,261 wavevectors, and the tunnelling between branches was added."], "known_error": "This method missed our pass mark against measurements at 300 K. For 11 impurities that give few free carriers, r²SCAN's added thermal resistivity is typically off by a factor of 1.6, either way, where the mark was 1.5. The worst three are off by 2.5 to 3, and the conductivity itself typically by 22%. Of 21 pairs of their samples that differ clearly, 15 are in the right order. A twelfth impurity gave no result. It's much worse for dopants that give free carriers. For five in Si, 3C-SiC and GaN, the measured added resistivity is typically four times r²SCAN's, and can be far more, probably because the carriers' own scattering is left out. So these values aren't those of a crystal with that many free carriers. The change in the force constants is cut off beyond the nearest atoms, in every method alike. Against r²SCAN's own forces for a frozen sound wave, on ten dopants, that put the bonds' part of the scattering off by about 10% in the middle of the acoustic band, and by a typical factor of 1.5 (2.7 at worst) at the lowest frequencies tested, either way. Against published calculations of 12 defects, r²SCAN's added resistivity is within 40% for nine. For three shallow dopants it's about two to four times smaller than theirs, which we haven't explained."}, "results": {"r²SCAN": {"mean_conductivity_at_300_K_without_free_carriers_W_per_m_K": {"pure": 43.2, "1e17 per cm³": 43.0, "1e18 per cm³": 41.5, "1e19 per cm³": 33.2, "1e20 per cm³": 16.9, "1e21 per cm³": 6.52}, "defects_per_cm3_that_lower_it_by": {"a tenth": 3.1e+18, "half": 5.1e+19}, "with_1e20_defects_per_cm3": {"fall_at_300_K_percent": 61, "added_thermal_resistivity_at_300_K_m_K_per_kW": 36, "other_conductivities_W_per_m_K": {"at 200 K": {"pure": 70.5, "with_defects": 22.5}, "at 400 K": {"pure": 30.7, "with_defects": 13.8}, "at 600 K": {"pure": 19.0, "with_defects": 10.2}, "with boundaries that limit free paths to 20 nm, at 300 K": {"pure": 7.19, "with_defects": 4.59}, "with boundaries that limit free paths to 100 nm, at 300 K": {"pure": 16.6, "with_defects": 7.37}, "with boundaries that limit free paths to 1000 nm, at 300 K": {"pure": 31.2, "with_defects": 10.8}}, "below_which_half_of_the_heat_is_carried_by_relaxation_times_at_300_K": {"frequency_THz": {"pure": 1.8}, "free_path_nm": {"pure": 190}}, "mean_scattering_rates_of_phonons_at_300_K_per_ns": {"0.5 THz": {"by_the_defects": 0.18, "in_the_pure_crystal": 2.2}, "1 THz": {"by_the_defects": 4.4, "in_the_pure_crystal": 4.8}, "1.5 THz": {"by_the_defects": 99, "in_the_pure_crystal": 9.0}, "2 THz": {"by_the_defects": 83, "in_the_pure_crystal": 30}, "3 THz": {"by_the_defects": 88, "in_the_pure_crystal": 49}, "4 THz": {"by_the_defects": 90, "in_the_pure_crystal": 85}}}, "lowest_resonance": {"frequency_THz": 1.6}, "the_neighbours_of_the_empty_site": [{"to": "2 Ga", "distance_Å": 2.02}, {"to": "2 Ga", "distance_Å": 2.85}], "As's_neighbours_in_the_pure_crystal": [{"to": "4 Ga", "distance_Å": 2.46, "stretching_constant_eV_per_Å2": 5.9}]}, "HSE06": {"mean_conductivity_at_300_K_without_free_carriers_W_per_m_K": {"pure": 46.9, "1e17 per cm³": 46.7, "1e18 per cm³": 45.0, "1e19 per cm³": 35.6, "1e20 per cm³": 17.8, "1e21 per cm³": 6.76}, "defects_per_cm3_that_lower_it_by": {"a tenth": 2.8e+18, "half": 4.7e+19}, "with_1e20_defects_per_cm3": {"fall_at_300_K_percent": 62, "added_thermal_resistivity_at_300_K_m_K_per_kW": 35, "other_conductivities_W_per_m_K": {"at 200 K": {"pure": 76.5, "with_defects": 23.6}, "at 400 K": {"pure": 33.4, "with_defects": 14.6}, "at 600 K": {"pure": 20.8, "with_defects": 10.9}, "with boundaries that limit free paths to 20 nm, at 300 K": {"pure": 7.42, "with_defects": 4.71}, "with boundaries that limit free paths to 100 nm, at 300 K": {"pure": 17.3, "with_defects": 7.56}, "with boundaries that limit free paths to 1000 nm, at 300 K": {"pure": 33.3, "with_defects": 11.1}}, "below_which_half_of_the_heat_is_carried_by_relaxation_times_at_300_K": {"frequency_THz": {"pure": 1.8}, "free_path_nm": {"pure": 220}}, "mean_scattering_rates_of_phonons_at_300_K_per_ns": {"0.5 THz": {"by_the_defects": 0.19, "in_the_pure_crystal": 1.9}, "1 THz": {"by_the_defects": 4.4, "in_the_pure_crystal": 4.4}, "1.5 THz": {"by_the_defects": 86, "in_the_pure_crystal": 7.9}, "2 THz": {"by_the_defects": 86, "in_the_pure_crystal": 27}, "3 THz": {"by_the_defects": 90, "in_the_pure_crystal": 50}, "4 THz": {"by_the_defects": 100, "in_the_pure_crystal": 70}}}, "lowest_resonance": {"frequency_THz": 1.6}, "the_neighbours_of_the_empty_site": [{"to": "2 Ga", "distance_Å": 2.04}, {"to": "2 Ga", "distance_Å": 2.89}], "As's_neighbours_in_the_pure_crystal": [{"to": "4 Ga", "distance_Å": 2.45, "stretching_constant_eV_per_Å2": 6.1}]}, "PBEsol": {"mean_conductivity_at_300_K_without_free_carriers_W_per_m_K": {"pure": 36.9, "1e17 per cm³": 36.7, "1e18 per cm³": 35.2, "1e19 per cm³": 27.6, "1e20 per cm³": 14.5, "1e21 per cm³": 5.76}, "defects_per_cm3_that_lower_it_by": {"a tenth": 2.5e+18, "half": 4.9e+19}, "with_1e20_defects_per_cm3": {"fall_at_300_K_percent": 61, "added_thermal_resistivity_at_300_K_m_K_per_kW": 42, "other_conductivities_W_per_m_K": {"at 200 K": {"pure": 61.0, "with_defects": 19.6}, "at 400 K": {"pure": 26.2, "with_defects": 11.8}, "at 600 K": {"pure": 16.1, "with_defects": 8.59}, "with boundaries that limit free paths to 20 nm, at 300 K": {"pure": 6.14, "with_defects": 4.02}, "with boundaries that limit free paths to 100 nm, at 300 K": {"pure": 13.6, "with_defects": 6.24}, "with boundaries that limit free paths to 1000 nm, at 300 K": {"pure": 25.8, "with_defects": 8.95}}, "below_which_half_of_the_heat_is_carried_by_relaxation_times_at_300_K": {"frequency_THz": {"pure": 1.6}, "free_path_nm": {"pure": 250}}, "mean_scattering_rates_of_phonons_at_300_K_per_ns": {"0.5 THz": {"by_the_defects": 0.28, "in_the_pure_crystal": 1.9}, "1 THz": {"by_the_defects": 9.5, "in_the_pure_crystal": 5.0}, "1.5 THz": {"by_the_defects": 140, "in_the_pure_crystal": 11}, "2 THz": {"by_the_defects": 69, "in_the_pure_crystal": 44}, "3 THz": {"by_the_defects": 84, "in_the_pure_crystal": 70}, "4 THz": {"by_the_defects": 74, "in_the_pure_crystal": 130}}}, "lowest_resonance": {"frequency_THz": 1.4}, "the_neighbours_of_the_empty_site": [{"to": "2 Ga", "distance_Å": 2.01}, {"to": "2 Ga", "distance_Å": 2.86}], "As's_neighbours_in_the_pure_crystal": [{"to": "4 Ga", "distance_Å": 2.46, "stretching_constant_eV_per_Å2": 5.9}]}}, "agreement": "At 300 K, 1e20 of these defects per cm³ lower the mean conductivity by 61% in r²SCAN, 62% in HSE06 and 61% in PBEsol. So the methods agree closely on the added resistivity, whose largest value is 1.20 times the smallest. The lowest resonance is at 1.6 THz in r²SCAN, 1.6 THz in HSE06 and 1.4 THz in PBEsol.", "structure": {"host": {"cell_in_Å": {"r²SCAN": {"a": 5.672}, "HSE06": {"a": 5.667}, "PBEsol": {"a": 5.683}}, "sites_in_r²SCAN": [["Ga", "4a", 0.0, 0.0, 0.0], ["As", "4c", 0.25, 0.25, 0.25]], "starting_structure": "a measured one from the Crystallography Open Database"}, "nearby_atoms_in_r²SCAN_in_Å_from_the_empty_site_with_x_along_a_and_y_in_the_plane_of_a_and_b": [["Ga", -1.06, -1.06, -1.36], ["Ga", 1.06, 1.06, -1.35], ["Ga", 1.65, -1.65, 1.63], ["Ga", -1.65, 1.65, 1.63], ["As", -2.66, -2.66, -0.07], ["As", 2.66, 2.66, -0.06], ["As", 2.78, -0.02, -2.81], ["As", -2.78, 0.02, -2.82], ["As", -0.02, 2.78, -2.81], ["As", 0.02, -2.78, -2.82], ["As", 2.85, 0.03, 2.86], ["As", -0.03, -2.86, 2.86], ["As", -2.86, -0.03, 2.86], ["As", 0.03, 2.86, 2.86], ["As", 2.87, -2.86, -0.04], ["As", -2.87, 2.87, -0.04]]}, "notes": {"on all the methods": ["These values are for this defect alone, spread at random, with no clusters or precipitates. The higher concentrations may be far more than the crystal can dissolve.", "A charged defect comes with free carriers or with other defects that balance its charge, and their own scattering is left out, as is any heat that carriers conduct. For a shallow dopant, the free carriers can scatter more than the dopant does.", "The charge's pull on the ions is included only within the supercell. In 16 tests in r²SCAN, carrying it on to 11 Å by Coulomb's law typically raised the added resistivity by about 10% (from −4 to +21%), so it's probably a little low here, unless other charges screen that pull. The rates at the lowest frequencies typically rose by half, and at most nearly threefold, while some others fell. In 56 more tests it moved the lowest resonance by over 10% in about a tenth, and at most by a factor of two.", "Spin–orbit coupling is left out.", "In r²SCAN, the added resistivity at 1e20 per cm³ changes by 1.3% without the finest mesh of wavevectors, by relaxation times.", "The pure crystal's own force constants and scattering rates were calculated once beforehand, in 113 core-hours, which the runs below leave out.", "VASP prints its BRMIX warning once in a charged cell's first, rough run, since that starts from neutral atoms' density. That one is harmless."]}, "run_times": ["r²SCAN relaxation in VASP, 6 runs (63 to 215 atoms): 307 to 1,551 s each on 32 vCPUs (AMD EPYC, Intel Xeon).", "r²SCAN relaxation in VASP (63 atoms): 66 s on 16 vCPUs (AMD EPYC).", "r²SCAN force constants in VASP (63 atoms): 1,880 s on 16 vCPUs (AMD EPYC).", "the change in the force constants, and the supercell's stability, 4 runs: 1 to 3 s each on 4 vCPUs (AMD EPYC, Intel Xeon).", "r²SCAN force constants in VASP, 6 runs (215 atoms): 847 to 1,800 s each on 32 vCPUs (AMD EPYC, Intel Xeon).", "the T-matrix, and the Boltzmann equation in phono3py, 3 runs: 276 to 405 s each on 16 vCPUs (AMD EPYC).", "the scattering's phase shifts, for any resonances, 3 runs: 69 to 85 s each on 16 vCPUs (Intel Xeon).", "HSE06 relaxation in VASP (63 atoms): 344 s on 16 vCPUs (Intel Xeon).", "HSE06 force constants in VASP, 2 runs (63 atoms): 867 to 1,543 s each on 16 vCPUs (Intel Xeon).", "PBEsol relaxation in VASP (63 atoms): 106 s on 16 vCPUs (Intel Xeon).", "PBEsol force constants in VASP (63 atoms): 554 s on 16 vCPUs (Intel Xeon)."]}